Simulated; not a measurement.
{"material": "amorphous SiO₂/largely crystalline HfO₂ with an oxide layer of 50% Ca and 50% Na", "family": "dipole layers between amorphous silica and largely crystalline hafnia", "design": {"dopant": "Na", "codopant": "Ca", "share": 50}, "added_cations_1e14_per_cm2": {"Ca": 3.63, "Na": 3.63}, "method": "Learned potentials made this structure. NEP89 quenched the two films, and PET-MAD relaxed them, and then, with every mass set to 25 u, melted the middle of the stack at 5000 K, held it at 3200 K for 4.5 ps, cooled it to 1400 K in 9 ps and then to 100 K, and relaxed it. r²SCAN at 500 eV (PAW, Γ point, dipole correction) then relaxed it for up to 12 steps, towards 0.12 eV/Å. Atoms tagged 0 stayed where the potentials put them, and those tagged 2 moved as one body. The undoped stacks' and crystalline oxides' values were calculated beforehand in the DFT code, with the same PAW files. A threshold shift is the vacuum step of a blank, which is the same stack with a layer of HfO₂, less this stack's.", "check_against_measurements": "This method missed its check: for six elements, differences between mean shifts were 0.32 V off, where 0.25 was allowed and predicting no change gives 0.44. That supports a large change's direction, and not its size. The other quantities are unchecked. No measured shift was compared for Ca. No measured shift was compared for Na.", "limits": "There is no silicon channel, gate metal or fixed charge, and the layer was put at the interface by hand. The potentials have no explicit long-range electrostatics. PET-MAD's energies favour large dipoles more than r²SCAN's do, so it probably exaggerates differences between layers. The slab's free faces can set its gap. The melt's height is fixed by an assumed volume for each oxide, which the added thickness mostly repeats.", "note": "This is one small glass. Its step scatters from glass to glass by 0.6 to 1.2 V, depending on the layer, so only the mean of many is a prediction. A state's shares are as the DFT code divides it among the atoms, and another division would give other shares.", "zero_of_the_shifts": "The blank only adds HfO₂ to HfO₂, which should shift nothing, yet its vacuum step lies 0.26 ± 0.05 V from that of the stack with no layer, for an unknown cause. So the zero of these shifts is unsure by about that much, and those from the blank were mostly more negative than the measured ones.", "threshold_shift_of_all_cells_V": {"mean": -1.185, "standard_error": 0.087, "cells": 128, "mean_from_the_stack_with_no_layer": -0.92}, "r2SCAN": {"vacuum_step_hafnia_less_silica_eV": -0.392, "slab_gap_eV": 3.355, "highest_filled_state_shares": {"Si": 0.0, "O": 0.94, "Hf": 0.05, "Ca": 0.0, "Na": 0.01}, "lowest_empty_state_shares": {"Si": 0.37, "O": 0.59, "Hf": 0.0, "Ca": 0.01, "Na": 0.03}, "threshold_shift_V": -1.0, "largest_force_left_eV_per_angstrom": 0.761, "dopants": {"Ca": {"effective_coordination_number": 4.78, "oxygen_bond_angstrom": 2.266, "share_of_its_oxygens_on_Si": 0.53, "share_of_its_oxygens_on_Hf": 0.6}, "Na": {"effective_coordination_number": 4.27, "oxygen_bond_angstrom": 2.409, "share_of_its_oxygens_on_Si": 0.53, "share_of_its_oxygens_on_Hf": 0.6}}, "Si_O_Si_bridges": 42, "oxygens_on_one_Si": 11, "O_O_bonds": 0}, "structure_from_the_learned_potentials": {"cell_angstrom": [10.5, 10.5, 28.0], "elements": "Si O O O O O O O O O Si Si O Si O O O O O Si O O Si Si Si O O Si O O O O O Si Si Si Si O O O Si O Si O O Si O Si O O O O O O O Si Si O O Si O Si Si O O Si O O O O O Si Hf Hf O Hf Hf O O O Hf O Hf O O O O O O O O O O O Hf Hf O O O O O O O O O O O Hf O O O Hf O Hf Hf O Hf O O Hf O Hf Hf O O Hf O O Hf O O Hf Hf O Hf O O O Hf O Hf O O Hf O O Ca O Na Na Ca Ca O Na Ca O O Na", "tags": "01001000000011111010000110011010001111010101011010101011001001100001111011121212221222222221112211222112122112121211121212221112211121211112122111111111111111", "positions_angstrom": [[1.001, 0.464, 6.133], [0.817, 9.174, 9.962], [0.733, 9.462, 5.507], [10.414, 1.648, 5.792], [3.096, 8.317, 10.968], [9.079, 9.995, 8.471], [3.467, 5.588, 7.346], [7.79, 6.24, 5.145], [2.524, 7.428, 5.52], [0.857, 7.606, 7.458], [3.625, 1.691, 6.597], [9.263, 5.832, 5.728], [8.425, 2.401, 12.988], [4.501, 7.498, 10.912], [7.05, 4.563, 12.02], [7.743, 2.36, 9.987], [7.741, 6.952, 11.26], [1.061, 4.887, 7.695], [1.516, 9.79, 12.564], [0.24, 6.236, 8.088], [2.949, 3.075, 7.084], [9.174, 3.035, 7.825], [0.988, 7.881, 5.856], [8.067, 5.372, 11.086], [3.146, 4.695, 11.014], [4.939, 6.402, 5.197], [7.831, 2.153, 5.767], [1.151, 10.204, 14.197], [0.227, 6.34, 9.673], [4.55, 7.909, 7.277], [3.926, 3.747, 14.443], [6.599, 3.22, 7.825], [0.977, 0.293, 7.739], [2.572, 4.368, 7.958], [7.199, 3.414, 13.157], [0.114, 10.43, 9.087], [0.418, 5.978, 11.224], [7.484, 9.359, 10.416], [10.41, 6.859, 5.136], [5.546, 8.222, 11.958], [3.802, 6.824, 6.312], [5.806, 2.504, 13.099], [9.294, 2.764, 6.201], [8.02, 4.892, 9.536], [5.089, 1.95, 5.929], [7.19, 8.394, 11.72], [2.973, 4.206, 9.485], [7.906, 3.385, 8.802], [0.557, 1.206, 14.274], [3.947, 0.714, 7.83], [2.52, 9.897, 15.087], [9.305, 6.053, 7.352], [0.094, 1.088, 10.16], [6.349, 5.993, 7.307], [1.65, 4.997, 11.555], [4.175, 2.79, 13.165], [7.565, 9.588, 8.801], [6.233, 4.165, 5.37], [0.755, 7.39, 11.966], [6.339, 5.727, 5.7], [6.504, 0.295, 8.575], [4.991, 0.57, 9.04], [1.533, 8.711, 11.347], [2.498, 0.951, 5.685], [7.126, 8.416, 7.782], [6.422, 2.822, 6.238], [9.533, 4.225, 5.476], [9.576, 5.27, 11.746], [5.408, 7.403, 9.558], [4.112, 5.963, 11.242], [4.458, 0.534, 10.47], [5.906, 7.376, 8.012], [1.724, 2.41, 18.66], [8.807, 2.513, 18.812], [7.038, 9.166, 19.136], [8.772, 6.842, 22.436], [3.541, 5.278, 17.689], [1.768, 8.096, 20.851], [1.814, 6.38, 17.188], [1.771, 0.121, 21.046], [3.521, 9.508, 21.335], [5.271, 8.096, 20.853], [7.11, 5.157, 17.568], [0.024, 5.692, 22.859], [3.521, 2.885, 22.806], [8.771, 5.369, 21.05], [0.021, 8.132, 22.808], [5.269, 2.845, 20.85], [7.017, 2.884, 22.806], [7.02, 8.134, 22.811], [3.522, 0.445, 22.86], [4.941, 9.216, 17.645], [7.055, 1.407, 18.623], [10.416, 9.211, 14.703], [3.521, 4.257, 21.335], [0.021, 9.507, 21.338], [1.929, 1.398, 16.863], [3.719, 3.404, 11.73], [0.022, 2.884, 22.804], [7.02, 0.445, 22.864], [1.771, 2.847, 20.85], [10.42, 9.054, 19.202], [8.763, 6.267, 17.042], [3.522, 5.694, 22.862], [1.992, 3.901, 17.306], [8.77, 8.096, 20.853], [5.273, 0.12, 21.046], [6.704, 10.29, 17.317], [3.628, 4.021, 19.257], [5.27, 5.371, 21.047], [0.037, 3.925, 19.139], [7.02, 9.507, 21.34], [2.233, 9.296, 17.956], [1.772, 6.841, 22.433], [5.197, 2.458, 18.736], [7.307, 3.995, 14.667], [8.334, 9.712, 14.96], [8.77, 0.12, 21.051], [3.537, 6.85, 19.063], [5.272, 1.592, 22.434], [8.216, 0.928, 15.924], [8.771, 1.592, 22.435], [5.27, 6.842, 22.436], [7.019, 5.695, 22.86], [3.5, 1.354, 18.932], [5.42, 7.671, 18.772], [7.029, 3.959, 19.224], [0.022, 0.444, 22.86], [1.772, 1.594, 22.433], [10.398, 6.563, 18.88], [5.337, 6.31, 17.235], [1.573, 7.683, 18.8], [7.02, 4.258, 21.335], [10.428, 1.428, 18.662], [0.022, 4.257, 21.334], [8.705, 3.696, 17.213], [7.152, 6.599, 19.006], [8.463, 9.017, 16.931], [8.813, 7.849, 18.623], [1.774, 5.372, 21.043], [0.045, 5.076, 17.329], [3.517, 8.135, 22.805], [8.77, 2.846, 20.851], [3.319, 0.0, 16.894], [7.899, 9.158, 12.938], [5.118, 1.159, 16.939], [1.918, 2.897, 15.118], [0.209, 4.54, 15.409], [0.128, 10.29, 17.2], [4.6, 10.013, 13.482], [5.714, 2.683, 15.466], [9.288, 2.775, 15.046], [5.266, 3.858, 17.274], [2.286, 1.293, 11.335], [8.704, 1.045, 11.319], [6.402, 9.666, 15.348], [3.393, 1.438, 13.408], [0.1, 6.768, 14.473]]}, "structure_after_r2SCAN": {"cell_angstrom": [10.5, 10.5, 28.0], "elements": "Si O O O O O O O O O Si Si O Si O O O O O Si O O Si Si Si O O Si O O O O O Si Si Si Si O O O Si O Si O O Si O Si O O O O O O O Si Si O O Si O Si Si O O Si O O O O O Si Hf Hf O Hf Hf O O O Hf O Hf O O O O O O O O O O O Hf Hf O O O O O O O O O O O Hf O O O Hf O Hf Hf O Hf O O Hf O Hf Hf O O Hf O O Hf O O Hf Hf O Hf O O O Hf O Hf O O Hf O O Ca O Na Na Ca Ca O Na Ca O O Na", "tags": "01001000000011111010000110011010001111010101011010101011001001100001111011121212221222222221112211222112122112121211121212221112211121211112122111111111111111", "positions_angstrom": [[1.001, 0.464, 6.133], [0.874, 9.109, 9.819], [0.733, 9.462, 5.507], [10.414, 1.648, 5.792], [3.13, 8.069, 10.747], [9.079, 9.995, 8.471], [3.467, 5.588, 7.346], [7.79, 6.24, 5.145], [2.524, 7.428, 5.52], [0.857, 7.606, 7.458], [3.625, 1.691, 6.597], [9.263, 5.832, 5.728], [8.174, 2.362, 12.98], [4.544, 7.289, 10.87], [7.152, 4.774, 12.289], [7.754, 2.326, 9.961], [7.828, 6.951, 11.104], [1.061, 4.887, 7.695], [1.776, 9.619, 12.368], [0.24, 6.236, 8.088], [2.949, 3.075, 7.084], [9.174, 3.035, 7.825], [0.988, 7.881, 5.856], [8.086, 5.36, 11.126], [3.121, 4.574, 11.051], [4.939, 6.402, 5.197], [7.831, 2.153, 5.767], [1.228, 9.653, 14.005], [0.16, 6.324, 9.653], [4.55, 7.909, 7.277], [3.574, 3.853, 14.724], [6.599, 3.22, 7.825], [0.977, 0.293, 7.739], [2.572, 4.368, 7.958], [7.157, 3.546, 13.354], [0.12, 10.403, 9.079], [0.399, 5.952, 11.189], [7.389, 9.352, 10.383], [10.41, 6.859, 5.136], [5.557, 8.074, 11.906], [3.802, 6.824, 6.312], [5.668, 2.9, 13.205], [9.294, 2.764, 6.201], [7.957, 4.846, 9.593], [5.089, 1.95, 5.929], [7.186, 8.316, 11.631], [2.996, 4.122, 9.496], [7.906, 3.385, 8.802], [0.544, 0.622, 14.046], [3.947, 0.714, 7.83], [2.652, 9.328, 14.761], [9.305, 6.053, 7.352], [0.084, 0.998, 10.213], [6.349, 5.993, 7.307], [1.644, 5.004, 11.504], [4.089, 2.97, 13.475], [7.565, 9.588, 8.801], [6.233, 4.165, 5.37], [0.762, 7.372, 11.855], [6.339, 5.727, 5.7], [6.504, 0.295, 8.575], [4.984, 0.525, 9.041], [1.611, 8.576, 11.149], [2.498, 0.951, 5.685], [7.126, 8.416, 7.782], [6.422, 2.822, 6.238], [9.533, 4.225, 5.476], [9.602, 5.195, 11.722], [5.452, 7.228, 9.54], [4.193, 5.764, 11.28], [4.44, 0.425, 10.469], [5.906, 7.376, 8.012], [1.716, 1.442, 18.397], [8.83, 1.541, 18.496], [7.104, 8.105, 18.846], [8.844, 5.792, 22.102], [3.63, 4.272, 17.119], [1.841, 7.047, 20.518], [1.859, 5.456, 16.774], [1.844, -0.928, 20.713], [3.593, 8.459, 21.002], [5.343, 7.047, 20.52], [7.196, 4.206, 17.054], [0.096, 4.643, 22.526], [3.593, 1.836, 22.473], [8.844, 4.32, 20.716], [0.094, 7.082, 22.475], [5.342, 1.796, 20.516], [7.089, 1.835, 22.472], [7.093, 7.085, 22.477], [3.595, -0.604, 22.526], [4.943, 8.242, 17.483], [7.13, 0.395, 18.295], [10.582, 8.571, 14.442], [3.594, 3.208, 21.002], [0.094, 8.457, 21.004], [1.878, 0.453, 16.624], [3.47, 3.327, 11.974], [0.094, 1.834, 22.471], [7.092, -0.605, 22.531], [1.844, 1.797, 20.517], [10.539, 8.037, 18.915], [8.881, 5.42, 16.733], [3.594, 4.645, 22.529], [1.953, 2.975, 17.117], [8.843, 7.047, 20.52], [5.345, -0.929, 20.712], [6.71, 9.224, 17.118], [3.802, 3.05, 18.83], [5.342, 4.322, 20.713], [0.069, 2.93, 18.867], [7.093, 8.458, 21.006], [2.266, 8.262, 17.519], [1.845, 5.792, 22.1], [5.285, 1.548, 18.358], [7.303, 3.784, 14.935], [8.484, 8.998, 14.781], [8.842, -0.929, 20.717], [3.594, 5.791, 18.646], [5.344, 0.543, 22.1], [8.057, 0.282, 15.406], [8.843, 0.543, 22.102], [5.343, 5.793, 22.102], [7.092, 4.646, 22.526], [3.56, 0.37, 18.539], [5.47, 6.584, 18.458], [7.046, 2.944, 18.826], [0.094, -0.605, 22.527], [1.845, 0.544, 22.1], [10.504, 5.57, 18.611], [5.408, 5.326, 16.845], [1.681, 6.666, 18.457], [7.092, 3.208, 21.001], [10.44, 0.445, 18.408], [0.094, 3.208, 21.001], [8.855, 2.772, 16.911], [7.227, 5.589, 18.608], [8.694, 8.335, 16.773], [8.896, 6.881, 18.314], [1.846, 4.322, 20.71], [0.084, 4.156, 17.078], [3.59, 7.086, 22.472], [8.843, 1.797, 20.518], [3.38, -0.854, 16.729], [7.962, 9.089, 12.779], [5.225, 0.135, 16.565], [1.943, 2.095, 15.048], [0.306, 3.722, 15.136], [0.266, 9.288, 17.045], [4.197, 9.758, 13.06], [6.1, 1.446, 15.059], [9.377, 2.09, 14.796], [5.392, 2.787, 16.763], [2.329, 1.248, 11.442], [8.656, 1.011, 11.331], [6.636, 8.49, 15.207], [3.696, 1.446, 13.747], [1.03, 5.974, 14.638]]}, "run_times": ["melt and quench of 2 cells with the learned potential PET-MAD, 64 runs (158 atoms): 2,185 to 5,118 s each on 4 vCPUs (AMD EPYC, Intel Xeon).", "r²SCAN relaxation, 128 runs (158 atoms): 114 to 1,376 s each on 16 vCPUs (AMD EPYC, Intel Xeon).", "HSE06 single point, 4 runs (158 atoms): 381 to 628 s each on 16 vCPUs (AMD EPYC)."]}